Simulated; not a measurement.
{"formula": "K2CaSnSe4", "space_group": "I-42m", "property": "effective masses", "method": {"name": "r²SCAN+rVV10 without spin–orbit coupling or phonons, as the bare bands' conductivity masses, averaged over each edge's carriers at 300 K", "program": "The DFT code and BoltzTraP2 26.3.1", "known_error": "In our tests against HSE06 with spin–orbit coupling, r²SCAN's mean masses were 8% off for the electrons of 12 semiconductors and 13% off for the holes of nine, which were mostly too light."}, "notes": ["A carrier's mass is the harmonic mean over directions.", "The distance to the next band is the least at one k-point, among the states within 0.1 eV of the edge.", "Spin–orbit coupling on its heavy atoms can change the masses markedly.", "Coordinates of k are in the reciprocal axes of the conventional cell.", "The remaining notes are on the crystal's structure and ground state.", "The gap in r²SCAN+rVV10 is typically 20 to 30% too narrow, by our tests."], "values": {"electron_mass_mₑ": 0.41, "electron_masses_by_direction_mₑ": {"in the ab plane": 0.46, "along c": 0.35}, "electron_density_of_states_mass_mₑ": 0.39, "effective_density_of_conduction_states_at_300_K_per_cm3": 6.1e+18, "conduction_bottom_at": "Γ", "distance_to_the_next_conduction_band_eV": 1.67, "hole_mass_mₑ": 1.4, "hole_masses_by_direction_mₑ": {"in the ab plane": 1.0, "along c": 4.0}, "hole_density_of_states_mass_mₑ": 2.1, "effective_density_of_valence_states_at_300_K_per_cm3": 7.7e+19, "valence_top_at": "zone-boundary point k = (1, 0, 0)", "distance_to_the_next_valence_band_eV": 0.05}, "structure": {"cell": {"a": 7.968, "c": 7.231}, "sites": [["K", "4c", 0, 0.5, 0], ["Ca", "2a", 0, 0, 0], ["Sn", "2b", 0, 0, 0.5], ["Se", "8i", 0.1794, 0.1794, 0.2846]], "relaxed_in": "r²SCAN+rVV10", "starting_structure": "a calculated one from the Alexandria database"}, "ground_state": {"method": "r²SCAN+rVV10", "program": "dft", "energy_above_hull_meV_per_atom": 32, "magnetic_order": "none"}, "run_times": {"this_property": ["r²SCAN+rVV10 single point with band energies, 2 runs (8 atoms, 45 k-points): 14 s (bands at 30 k-points) and 16 s (bands at 21 k-points) on 4 vCPUs (Intel Xeon).", "r²SCAN+rVV10 single point with band energies, 4 runs (8 atoms, 45 k-points): from 9 s to 78 s (both of those: bands at 320 k-points) on 16 vCPUs, summing to 2.4 min.", "BoltzTraP2, band interpolation and Boltzmann transport (8 atoms, 5 bands, 431 irreducible k-points): 9 s on 4 vCPUs (AMD EPYC).", "Together these used 41 vCPU-minutes."]}}